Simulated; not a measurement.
{"formula": "Sr2Au3Ge", "space_group": "Pmm2", "property": "electric field gradients and quadrupole couplings", "method": {"name": "r²SCAN", "program": "dft", "known_error": "These runs use's own PAW data, which differ from the ground state's."}, "notes": ["The gradients are for atoms at rest. Vzz is the tensor's principal value of largest size. A coupling is the size of eQVzz/h, for the isotope's tabulated quadrupole moment Q (Stone, IAEA, INDC(NDS)-0833, 2021). A site's number counts its element's sites in the structure's order.", "Spin–orbit coupling is left out, which can move the gradients at and beside Au. In our tests it moved some heavy elements' by next to nothing, and Bi's in Bi₂Se₃ by over half."], "caution": "Some of these results are doubtful; see the notes after them.", "values": {"sites": {"Sr1": {"Vzz_1e21_V_per_m2": -1.25, "asymmetry": 0.81, "isotope": "87Sr", "quadrupole_coupling_size_MHz": 9.2, "highest_NQR_line_MHz": 1.45}, "Sr2": {"Vzz_1e21_V_per_m2": 2.7, "asymmetry": 0.73, "isotope": "87Sr", "quadrupole_coupling_size_MHz": 19.9, "highest_NQR_line_MHz": 3.17}, "Au1": {"Vzz_1e21_V_per_m2": 35.9, "asymmetry": 0.29, "Vzz_axis": "along a", "isotope": "197Au", "quadrupole_coupling_size_MHz": 475, "highest_NQR_line_MHz": 241}, "Au2": {"Vzz_1e21_V_per_m2": 41.9, "asymmetry": 0.95, "Vzz_axis": "along a", "isotope": "197Au", "quadrupole_coupling_size_MHz": 554, "highest_NQR_line_MHz": 316}, "Au3": {"Vzz_1e21_V_per_m2": 36.4, "asymmetry": 0.79, "Vzz_axis": "along a", "isotope": "197Au", "quadrupole_coupling_size_MHz": 481, "highest_NQR_line_MHz": 265}, "Ge": {"Vzz_1e21_V_per_m2": 10.1, "asymmetry": 0.34, "isotope": "73Ge", "quadrupole_coupling_size_MHz": 47.7, "highest_NQR_line_MHz": 7.88}}}, "structure": {"cell": {"a": 4.033, "b": 4.649, "c": 8.009}, "sites": [["Sr", "1a", 0, 0, 0], ["Sr", "1b", 0, 0.5, 0.4834], ["Au", "1c", 0.5, 0, 0.3307], ["Au", "1c", 0.5, 0, 0.6818], ["Au", "1d", 0.5, 0.5, 0.1375], ["Ge", "1d", 0.5, 0.5, 0.8127]], "relaxed_in": "r²SCAN", "starting_structure": "a calculated one from the Alexandria database"}, "ground_state": {"method": "r²SCAN", "program": "dft", "energy_above_hull_meV_per_atom": 25, "magnetic_order": "none"}, "notes_on_the_results": {"notes": ["By Löwdin's projections in the DFT code, Au1's d orbitals hold 9.73 electrons, and dxy + dx²−y² − (dxz + dyz)/2 − dz² is 0.00, with z along the axis of Vzz; Au2's d orbitals hold 9.65 electrons, and dxy + dx²−y² − (dxz + dyz)/2 − dz² is −0.06, with z along the axis of Vzz; Au3's d orbitals hold 9.68 electrons, and dxy + dx²−y² − (dxz + dyz)/2 − dz² is −0.03, with z along the axis of Vzz. These counts move charge from anions to cations, so they compare only between sites with like neighbours, and to about 0.03 electron. A positive imbalance makes Vzz more positive, but uneven p orbitals, which aren't counted, often outweigh it.", "The gradient at Au1, Au2 and Au3 is less sure than the known error says. Those of linear gold(I) were 11 to 38% too small, and those of square-planar gold(III) up to 1.9 mm/s off, most of all where the measured one is near zero.", "At Sr1, Sr2 and Ge, a coarser mesh of k-points may change the gradient by up to a quarter, or by 0.04 × 10²¹ V/m² where it is small.", "Where the asymmetry is near 1, Vzz's sign and axis say little."]}, "run_times": {"this_property": ["r²SCAN single point with electric field gradients (6 atoms, 2,520 k-points): 4.4 min on 4 vCPUs (Intel Xeon).", "r²SCAN single point with electric field gradients on a coarser k-mesh as a check (6 atoms, 1,296 k-points): 90 s on 4 vCPUs (Intel Xeon).", "r²SCAN single point (6 atoms, 576 k-points): 48 s on 4 vCPUs (AMD EPYC).", "Together these used 27 vCPU-minutes."]}}